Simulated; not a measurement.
{"series": "Li on Zn in ZnSe", "what_changes": "the dopant's concentration, and with it the shape of its ordered array", "about": "These values are gathered from the members' own records, and the series may have further members that aren't given here. A pair of members is compared in the methods that have both. The methods disagree on it if two put it in opposite orders, each by more than any stated margin, and it's otherwise too close to tell if one is within that margin. Signs are counted likewise. A percentage is null where the mean size is within the margin. Agreement between methods doesn't show that they're right.", "quantities": [{"quantity": "free electrons for each dopant, with holes negative", "methods_and_checks": ["Plane-wave PAW calculations in VASP 6.6.1 (our patched build) of ordered supercells with the undoped lattice, on r²SCAN's structures (with rVV10 in a layered host), with no spin–orbit coupling. Our own script unfolds their bands onto the host's."], "members": [{"member": "1.56% of the Zn sites (3.4×10²⁰ cm⁻³)", "r²SCAN": -1.0, "TASK": -1.0, "LAK": -1.0}, {"member": "3.12% of the Zn sites (6.9×10²⁰ cm⁻³)", "HSE06": -1.0, "r²SCAN": -1.0, "TASK": -1.0, "LAK": -1.0}, {"member": "6.25% of the Zn sites (1.4×10²¹ cm⁻³)", "HSE06": -1.0, "r²SCAN": -1.0, "TASK": -1.0, "LAK": -1.0}], "agreement": {"margin": 0.15, "all methods": {"on_each_member's_sign": {"agree": 3, "disagree": 0}, "on_each_pair's_order": {"agree": 0, "disagree": 0, "too_close_to_tell": 3}}, "TASK against r²SCAN": {"on_each_member's_sign": {"agree": 3, "disagree": 0}, "on_each_pair's_order": {"agree": 0, "disagree": 0, "too_close_to_tell": 3}, "mean_difference": 0.0, "mean_absolute_difference_as_percent_of_the_mean_size": 0.0, "mean_absolute_difference_in_changes_between_members_as_percent_of_their_mean_size": null}, "LAK against r²SCAN": {"on_each_member's_sign": {"agree": 3, "disagree": 0}, "on_each_pair's_order": {"agree": 0, "disagree": 0, "too_close_to_tell": 3}, "mean_difference": 0.0, "mean_absolute_difference_as_percent_of_the_mean_size": 0.0, "mean_absolute_difference_in_changes_between_members_as_percent_of_their_mean_size": null}, "HSE06 against r²SCAN": {"on_each_member's_sign": {"agree": 2, "disagree": 0}, "on_each_pair's_order": {"agree": 0, "disagree": 0, "too_close_to_tell": 1}, "mean_difference": 0.0, "mean_absolute_difference_as_percent_of_the_mean_size": 0.0, "mean_absolute_difference_in_changes_between_members_as_percent_of_their_mean_size": null}}}, {"quantity": "the change in the gap between the host's band edges, at the undoped lattice, in eV", "methods_and_checks": ["Plane-wave PAW calculations in VASP 6.6.1 (our patched build) of ordered supercells with the undoped lattice, on r²SCAN's structures (with rVV10 in a layered host), with no spin–orbit coupling. Our own script unfolds their bands onto the host's. None of these functionals has the carriers' dynamical screening, which narrows a real doped crystal's gap, and only the hybrid has part of their exchange. The gap's narrowing by carriers missed our check: for Si in β-Ga₂O₃ and Zn in GaAs, HSE06 gave only about 12% of that inferred from measurements, and the meta-GGAs about 5%. For 11 isovalent dopants in tetrahedral hosts and In₂O₃, HSE06's change of gap, with the lattice free, always had the measured sign, and a median error of 0.02 eV, or 18% (15 to 34% in the meta-GGAs). It missed our check on the differences between one host's dopants. The array's shape matters. For 147 dopants in two shapes of cell, scaled to one concentration, r²SCAN's change of gap differed by a median of 0.012 eV (28% of it), and for one in ten by over 0.04 eV, or more than its own size. The edges are the host's own, at Γ and at Γ, and each is the mean of any states that the dopant splits, at one k-point of the cell. Its own states, a split-off one or another valley may lie further into the gap."], "members": [{"member": "1.56% of the Zn sites (3.4×10²⁰ cm⁻³)", "r²SCAN": 0.019, "TASK": 0.013, "LAK": 0.013}, {"member": "3.12% of the Zn sites (6.9×10²⁰ cm⁻³)", "HSE06": 0.035, "r²SCAN": 0.061, "TASK": 0.057, "LAK": 0.051}, {"member": "6.25% of the Zn sites (1.4×10²¹ cm⁻³)", "HSE06": 0.106, "r²SCAN": 0.145, "TASK": 0.15, "LAK": 0.128}], "agreement": {"margin": 0.01, "all methods": {"on_each_member's_sign": {"agree": 3, "disagree": 0}, "on_each_pair's_order": {"agree": 3, "disagree": 0}}, "TASK against r²SCAN": {"on_each_member's_sign": {"agree": 3, "disagree": 0}, "on_each_pair's_order": {"agree": 3, "disagree": 0}, "mean_difference": -0.00167, "mean_absolute_difference_as_percent_of_the_mean_size": 6.7, "mean_absolute_difference_in_changes_between_members_as_percent_of_their_mean_size": 8.7}, "LAK against r²SCAN": {"on_each_member's_sign": {"agree": 3, "disagree": 0}, "on_each_pair's_order": {"agree": 3, "disagree": 0}, "mean_difference": -0.011, "mean_absolute_difference_as_percent_of_the_mean_size": 14.7, "mean_absolute_difference_in_changes_between_members_as_percent_of_their_mean_size": 8.7}, "HSE06 against r²SCAN": {"on_each_member's_sign": {"agree": 2, "disagree": 0}, "on_each_pair's_order": {"agree": 1, "disagree": 0}, "mean_difference": -0.0325, "mean_absolute_difference_as_percent_of_the_mean_size": 31.6, "mean_absolute_difference_in_changes_between_members_as_percent_of_their_mean_size": 15.5}}}, {"quantity": "the change in the gap once the lattice is free, in eV", "methods_and_checks": ["Plane-wave PAW calculations in VASP 6.6.1 (our patched build) of ordered supercells with the undoped lattice, on r²SCAN's structures (with rVV10 in a layered host), with no spin–orbit coupling. Our own script unfolds their bands onto the host's. None of these functionals has the carriers' dynamical screening, which narrows a real doped crystal's gap, and only the hybrid has part of their exchange. The gap's narrowing by carriers missed our check: for Si in β-Ga₂O₃ and Zn in GaAs, HSE06 gave only about 12% of that inferred from measurements, and the meta-GGAs about 5%. For 11 isovalent dopants in tetrahedral hosts and In₂O₃, HSE06's change of gap, with the lattice free, always had the measured sign, and a median error of 0.02 eV, or 18% (15 to 34% in the meta-GGAs). It missed our check on the differences between one host's dopants. The array's shape matters. For 147 dopants in two shapes of cell, scaled to one concentration, r²SCAN's change of gap differed by a median of 0.012 eV (28% of it), and for one in ten by over 0.04 eV, or more than its own size. The edges are the host's own, at Γ and at Γ, and each is the mean of any states that the dopant splits, at one k-point of the cell. Its own states, a split-off one or another valley may lie further into the gap. To that is added the undoped host's change of gap, in r²SCAN, under the strain that would free the doped cell."], "members": [{"member": "1.56% of the Zn sites (3.4×10²⁰ cm⁻³)", "r²SCAN": 0.021, "TASK": 0.015, "LAK": 0.015}, {"member": "3.12% of the Zn sites (6.9×10²⁰ cm⁻³)", "HSE06": 0.039, "r²SCAN": 0.064, "TASK": 0.06, "LAK": 0.055}, {"member": "6.25% of the Zn sites (1.4×10²¹ cm⁻³)", "HSE06": 0.113, "r²SCAN": 0.152, "TASK": 0.157, "LAK": 0.135}], "agreement": {"margin": 0.01, "all methods": {"on_each_member's_sign": {"agree": 3, "disagree": 0}, "on_each_pair's_order": {"agree": 3, "disagree": 0}}, "TASK against r²SCAN": {"on_each_member's_sign": {"agree": 3, "disagree": 0}, "on_each_pair's_order": {"agree": 3, "disagree": 0}, "mean_difference": -0.00167, "mean_absolute_difference_as_percent_of_the_mean_size": 6.3, "mean_absolute_difference_in_changes_between_members_as_percent_of_their_mean_size": 8.4}, "LAK against r²SCAN": {"on_each_member's_sign": {"agree": 3, "disagree": 0}, "on_each_pair's_order": {"agree": 3, "disagree": 0}, "mean_difference": -0.0107, "mean_absolute_difference_as_percent_of_the_mean_size": 13.5, "mean_absolute_difference_in_changes_between_members_as_percent_of_their_mean_size": 8.4}, "HSE06 against r²SCAN": {"on_each_member's_sign": {"agree": 2, "disagree": 0}, "on_each_pair's_order": {"agree": 1, "disagree": 0}, "mean_difference": -0.032, "mean_absolute_difference_as_percent_of_the_mean_size": 29.6, "mean_absolute_difference_in_changes_between_members_as_percent_of_their_mean_size": 15.9}}}, {"quantity": "the Fermi level's depth into the valence band, in eV", "methods_and_checks": ["Plane-wave PAW calculations in VASP 6.6.1 (our patched build) of ordered supercells with the undoped lattice, on r²SCAN's structures (with rVV10 in a layered host), with no spin–orbit coupling. Our own script unfolds their bands onto the host's. The rise of the absorption edge, or of the Fermi level over the valence edge, missed our check: for 10 donors in oxides and GaN, HSE06's was always above the measured one, by a median of 0.24 eV, or 82%, and the meta-GGAs' by 0.23 to 0.29 eV. It had the right order in 39 of the 41 pairs of one lab's samples that differ by over 0.05 eV. Between two shapes of cell, for 120 donors and acceptors in r²SCAN, the dopant's effect on the Fermi level differed by a median of 0.006 eV (2% of its depth), and for one in ten by over 0.04 eV (9%). Its effect on the mass differed by under 4% of the mass for nine in ten."], "members": [{"member": "1.56% of the Zn sites (3.4×10²⁰ cm⁻³)", "r²SCAN": 0.088, "TASK": 0.089, "LAK": 0.086}, {"member": "3.12% of the Zn sites (6.9×10²⁰ cm⁻³)", "HSE06": 0.145, "r²SCAN": 0.137, "TASK": 0.138, "LAK": 0.135}, {"member": "6.25% of the Zn sites (1.4×10²¹ cm⁻³)", "HSE06": 0.221, "r²SCAN": 0.208, "TASK": 0.208, "LAK": 0.204}], "agreement": {"margin": 0.03, "all methods": {"on_each_member's_sign": {"agree": 3, "disagree": 0}, "on_each_pair's_order": {"agree": 3, "disagree": 0}}, "TASK against r²SCAN": {"on_each_member's_sign": {"agree": 3, "disagree": 0}, "on_each_pair's_order": {"agree": 3, "disagree": 0}, "mean_difference": 0.000667, "mean_absolute_difference_as_percent_of_the_mean_size": 0.5, "mean_absolute_difference_in_changes_between_members_as_percent_of_their_mean_size": 0.8}, "LAK against r²SCAN": {"on_each_member's_sign": {"agree": 3, "disagree": 0}, "on_each_pair's_order": {"agree": 3, "disagree": 0}, "mean_difference": -0.00267, "mean_absolute_difference_as_percent_of_the_mean_size": 1.8, "mean_absolute_difference_in_changes_between_members_as_percent_of_their_mean_size": 1.7}, "HSE06 against r²SCAN": {"on_each_member's_sign": {"agree": 2, "disagree": 0}, "on_each_pair's_order": {"agree": 1, "disagree": 0}, "mean_difference": 0.0105, "mean_absolute_difference_as_percent_of_the_mean_size": 6.1, "mean_absolute_difference_in_changes_between_members_as_percent_of_their_mean_size": 7.0}}}, {"quantity": "the holes' optical mass, in free electron masses", "methods_and_checks": ["Plane-wave PAW calculations in VASP 6.6.1 (our patched build) of ordered supercells with the undoped lattice, on r²SCAN's structures (with rVV10 in a layered host), with no spin–orbit coupling. Our own script unfolds their bands onto the host's. The masses missed our check against measured plasma energies: for 10 pairs of host and dopant, HSE06's median error was 32%, and the meta-GGAs' 19 to 34%. In HSE06, Mo in In₂O₃ got no mass, and counts as a miss. P in Ge was within 1%, Sn in In₂O₃ about 10% too light, C in GaAs 45% too heavy, and Nb in SrTiO₃ 65% too light. Two labs' masses for Al in ZnO themselves differ by a factor of 1.8. Between two shapes of cell, for 120 donors and acceptors in r²SCAN, the dopant's effect on the Fermi level differed by a median of 0.006 eV (2% of its depth), and for one in ten by over 0.04 eV (9%). Its effect on the mass differed by under 4% of the mass for nine in ten."], "members": [{"member": "1.56% of the Zn sites (3.4×10²⁰ cm⁻³)", "r²SCAN": 0.696, "TASK": 0.7, "LAK": 0.72}, {"member": "3.12% of the Zn sites (6.9×10²⁰ cm⁻³)", "HSE06": 0.677, "r²SCAN": 0.71, "TASK": 0.713, "LAK": 0.733}, {"member": "6.25% of the Zn sites (1.4×10²¹ cm⁻³)", "HSE06": 0.72, "r²SCAN": 0.757, "TASK": 0.764, "LAK": 0.781}], "agreement": {"margin": 0.06, "all methods": {"on_each_member's_sign": {"agree": 3, "disagree": 0}, "on_each_pair's_order": {"agree": 1, "disagree": 0, "too_close_to_tell": 2}}, "TASK against r²SCAN": {"on_each_member's_sign": {"agree": 3, "disagree": 0}, "on_each_pair's_order": {"agree": 1, "disagree": 0, "too_close_to_tell": 2}, "mean_difference": 0.00467, "mean_absolute_difference_as_percent_of_the_mean_size": 0.6, "mean_absolute_difference_in_changes_between_members_as_percent_of_their_mean_size": null}, "LAK against r²SCAN": {"on_each_member's_sign": {"agree": 3, "disagree": 0}, "on_each_pair's_order": {"agree": 1, "disagree": 0, "too_close_to_tell": 2}, "mean_difference": 0.0237, "mean_absolute_difference_as_percent_of_the_mean_size": 3.3, "mean_absolute_difference_in_changes_between_members_as_percent_of_their_mean_size": null}, "HSE06 against r²SCAN": {"on_each_member's_sign": {"agree": 2, "disagree": 0}, "on_each_pair's_order": {"agree": 0, "disagree": 0, "too_close_to_tell": 1}, "mean_difference": -0.035, "mean_absolute_difference_as_percent_of_the_mean_size": 4.8, "mean_absolute_difference_in_changes_between_members_as_percent_of_their_mean_size": null}}}, {"quantity": "the holes' optical mass over that of the undoped host's rigid bands with as many, less one, in %", "methods_and_checks": ["Plane-wave PAW calculations in VASP 6.6.1 (our patched build) of ordered supercells with the undoped lattice, on r²SCAN's structures (with rVV10 in a layered host), with no spin–orbit coupling. Our own script unfolds their bands onto the host's. Between two shapes of cell, for 120 donors and acceptors in r²SCAN, the dopant's effect on the Fermi level differed by a median of 0.006 eV (2% of its depth), and for one in ten by over 0.04 eV (9%). Its effect on the mass differed by under 4% of the mass for nine in ten."], "members": [{"member": "1.56% of the Zn sites (3.4×10²⁰ cm⁻³)", "r²SCAN": 4.0, "TASK": 5.0, "LAK": 4.0}, {"member": "3.12% of the Zn sites (6.9×10²⁰ cm⁻³)", "HSE06": 2.0, "r²SCAN": 3.0, "TASK": 4.0, "LAK": 3.0}, {"member": "6.25% of the Zn sites (1.4×10²¹ cm⁻³)", "HSE06": 5.0, "r²SCAN": 7.0, "TASK": 8.0, "LAK": 6.0}], "agreement": {"margin": 8.0, "all methods": {"on_each_member's_sign": {"agree": 0, "disagree": 0, "too_close_to_tell": 3}, "on_each_pair's_order": {"agree": 0, "disagree": 0, "too_close_to_tell": 3}}, "TASK against r²SCAN": {"on_each_member's_sign": {"agree": 0, "disagree": 0, "too_close_to_tell": 3}, "on_each_pair's_order": {"agree": 0, "disagree": 0, "too_close_to_tell": 3}, "mean_difference": 1.0, "mean_absolute_difference_as_percent_of_the_mean_size": null, "mean_absolute_difference_in_changes_between_members_as_percent_of_their_mean_size": null}, "LAK against r²SCAN": {"on_each_member's_sign": {"agree": 0, "disagree": 0, "too_close_to_tell": 3}, "on_each_pair's_order": {"agree": 0, "disagree": 0, "too_close_to_tell": 3}, "mean_difference": -0.333, "mean_absolute_difference_as_percent_of_the_mean_size": null, "mean_absolute_difference_in_changes_between_members_as_percent_of_their_mean_size": null}, "HSE06 against r²SCAN": {"on_each_member's_sign": {"agree": 0, "disagree": 0, "too_close_to_tell": 2}, "on_each_pair's_order": {"agree": 0, "disagree": 0, "too_close_to_tell": 1}, "mean_difference": -1.5, "mean_absolute_difference_as_percent_of_the_mean_size": null, "mean_absolute_difference_in_changes_between_members_as_percent_of_their_mean_size": null}}}, {"quantity": "the rise of the vertical absorption edge with holes, at the undoped lattice, in eV", "methods_and_checks": ["Plane-wave PAW calculations in VASP 6.6.1 (our patched build) of ordered supercells with the undoped lattice, on r²SCAN's structures (with rVV10 in a layered host), with no spin–orbit coupling. Our own script unfolds their bands onto the host's. None of these functionals has the carriers' dynamical screening, which narrows a real doped crystal's gap, and only the hybrid has part of their exchange. The rise of the absorption edge, or of the Fermi level over the valence edge, missed our check: for 10 donors in oxides and GaN, HSE06's was always above the measured one, by a median of 0.24 eV, or 82%, and the meta-GGAs' by 0.23 to 0.29 eV. It had the right order in 39 of the 41 pairs of one lab's samples that differ by over 0.05 eV."], "members": [{"member": "1.56% of the Zn sites (3.4×10²⁰ cm⁻³)", "r²SCAN": 0.184, "TASK": 0.176, "LAK": 0.175}, {"member": "3.12% of the Zn sites (6.9×10²⁰ cm⁻³)", "HSE06": 0.303, "r²SCAN": 0.32, "TASK": 0.311, "LAK": 0.304}, {"member": "6.25% of the Zn sites (1.4×10²¹ cm⁻³)", "HSE06": 0.519, "r²SCAN": 0.543, "TASK": 0.54, "LAK": 0.514}], "agreement": {"margin": 0.03, "all methods": {"on_each_member's_sign": {"agree": 3, "disagree": 0}, "on_each_pair's_order": {"agree": 3, "disagree": 0}}, "TASK against r²SCAN": {"on_each_member's_sign": {"agree": 3, "disagree": 0}, "on_each_pair's_order": {"agree": 3, "disagree": 0}, "mean_difference": -0.00667, "mean_absolute_difference_as_percent_of_the_mean_size": 1.9, "mean_absolute_difference_in_changes_between_members_as_percent_of_their_mean_size": 1.7}, "LAK against r²SCAN": {"on_each_member's_sign": {"agree": 3, "disagree": 0}, "on_each_pair's_order": {"agree": 3, "disagree": 0}, "mean_difference": -0.018, "mean_absolute_difference_as_percent_of_the_mean_size": 5.2, "mean_absolute_difference_in_changes_between_members_as_percent_of_their_mean_size": 5.6}, "HSE06 against r²SCAN": {"on_each_member's_sign": {"agree": 2, "disagree": 0}, "on_each_pair's_order": {"agree": 1, "disagree": 0}, "mean_difference": -0.0205, "mean_absolute_difference_as_percent_of_the_mean_size": 4.8, "mean_absolute_difference_in_changes_between_members_as_percent_of_their_mean_size": 3.1}}}, {"quantity": "the lattice's mean linear strain over the dopants' density, in Å³", "methods_and_checks": ["r²SCAN in VASP 6.6.1 (our patched build): the stress of an ordered supercell, relaxed at the undoped lattice, over the host's stiffness. Against measured lattices, for 17 dopants in Si, Ge, diamond, GaAs, GaSb and two oxides, the median error in the strain over the dopants' density was 0.25 Å³, or 9%, with every sign right, which passed our check. In those oxides, Nb's in SrTiO₃ was 1% too large, and Sn's in In₂O₃ 37% too small. It has no layered host."], "members": [{"member": "1.56% of the Zn sites (3.4×10²⁰ cm⁻³)", "r²SCAN": -0.43}, {"member": "3.12% of the Zn sites (6.9×10²⁰ cm⁻³)", "r²SCAN": -0.38}, {"member": "6.25% of the Zn sites (1.4×10²¹ cm⁻³)", "r²SCAN": -0.39}]}]}